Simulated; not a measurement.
{"formula": "HgInSBr", "space_group": "P3m1", "property": "band gap", "method": {"name": "HSE06, without phonons or spin–orbit coupling, but for the values that name the coupling", "program": "dft", "known_error": "In our tests on 150 semiconductors to which it gave 1 to 4 eV, HSE06 missed the measured gap by 0.3 eV on average, and was up to about 1 eV too narrow in ionic ones."}, "notes": ["The change that spin–orbit coupling makes to the gap is from HSE06 made self-consistent with it."], "values": {"band_gap_eV": 1.97, "gap_type": "direct", "valence_top_at": "A", "conduction_bottom_at": "A", "least_direct_gap_eV": 1.97, "band_gap_with_spin_orbit_eV": 1.95, "least_direct_gap_with_spin_orbit_eV": 1.95}, "structure": {"cell": {"a": 3.901, "c": 8.527}, "sites": [["Hg", "1a", 0, 0, 0], ["In", "1a", 0, 0, 0.3107], ["S", "1b", "1/3", "2/3", 0.4432], ["Br", "1c", "2/3", "1/3", 0.7998]], "relaxed_in": "r²SCAN+rVV10", "starting_structure": "a calculated one from the Alexandria database"}, "ground_state": {"method": "r²SCAN+rVV10", "program": "dft", "energy_above_hull_meV_per_atom": 68, "band_gap_eV": 1.48, "band_gap_with_spin_orbit_eV": 1.46, "magnetic_order": "none"}, "run_times": {"this_property": ["HSE06 single point with band energies (4 atoms, 196 k-points, bands at 1 k-point): 7 s on 16 vCPUs (AMD EPYC).", "HSE06 single point (4 atoms, 50 k-points): 9 s on 16 vCPUs (Intel Xeon).", "HSE06+SOC single point (4 atoms, 50 k-points): 33 s on 16 vCPUs (Intel Xeon).", "Together these used 13 vCPU-minutes."]}}